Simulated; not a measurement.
{"formula": "Cu2Au7Al2", "space_group": "Immm", "property": "Bader charges", "method": {"name": "r²SCAN, with Bader's analysis of the density", "program": "our DFT code", "known_error": "In our tests on over 100 crystals, our DFT code's and VASP's mean charges of an element differed by 0.01 e in the median, and by about 0.3 e at most, in perchlorates, where our DFT code's match a calculation with all the electrons."}, "notes": ["Sites are numbered by element in the order of the structure's list, and are given only where an element's atoms differ by 0.05 e or more.", "A Bader charge is not an oxidation state: in a salt it's usually smaller, and in an alloy it also counts how the atoms share the space.", "Our own script averages the atoms' charges, and gives any maximum of the density on a bond between two like atoms of a non-metal or metalloid to those atoms.", "Electrons between the atoms, as in an electride, count as an atom's unless the density has a maximum there.", "The values leave out spin–orbit coupling."], "values": {"mean_charges_e": {"Cu": 0.08, "Au": -0.55, "Al": 1.84}, "charges_of_unlike_sites_e": {"Au1": -1.08, "Au2": -0.41, "Au3": -0.49}, "mean_basin_volumes_Å3": {"Cu": 12.1, "Au": 20.2, "Al": 7.0}}, "structure": {"cell": {"a": 4.111, "b": 8.703, "c": 10.028}, "sites": [["Cu", "4g", 0, 0.2181, 0], ["Au", "2b", 0, 0.5, 0.5], ["Au", "4j", 0.5, 0, 0.3568], ["Au", "8l", 0, 0.2255, 0.3457], ["Al", "4i", 0, 0, 0.1785]], "relaxed_in": "r²SCAN", "starting_structure": "a calculated one from the Alexandria database"}, "ground_state": {"method": "r²SCAN", "program": "our DFT code", "energy_above_hull_meV_per_atom": 53, "magnetic_order": "none"}, "run_times": {"this_property": ["Our DFT code, r²SCAN single point with Bader charges (11 atoms, 576 k-points): 9 s on 16 vCPUs (AMD EPYC)."]}}